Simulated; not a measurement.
{"formula": "CsVMo2O8", "space_group": "P-3m1", "property": "band gap", "method": {"name": "HSE06, without phonons or spin–orbit coupling", "program": "dft", "known_error": "In our tests on seven magnetic oxides of Ti or V, HSE06's gap was 0.9 to 2.2 eV wider than the measured one."}, "notes": ["Whether the gap is direct is judged in the zone of the magnetic cell, which is twice as large as the crystal's primitive cell and folds its bands.", "Excitations within a partly filled d shell can absorb light far below this gap.", "The remaining notes are on the crystal's structure and ground state.", "r²SCAN+U can choose the wrong magnetic order, or give one to a crystal that really has none."], "values": {"band_gap_eV": 2.74, "gap_type": "direct", "least_direct_gap_eV": 2.74, "sizes_of_the_largest_moments_within_atomic_spheres_μB": {"V": 1.5}}, "structure": {"cell": {"a": 5.716, "c": 8.041}, "sites": [["Cs", "1a", 0, 0, 0], ["V", "1b", 0, 0, 0.5], ["Mo", "2d", "1/3", "2/3", 0.2863], ["O", "2d", "1/3", "2/3", 0.072], ["O", "6i", 0.1625, 0.8375, 0.3554]], "relaxed_in": "r²SCAN+U (U = 1 eV on V and 2.7 eV on Mo)", "starting_structure": "a measured one from the Crystallography Open Database"}, "ground_state": {"method": "r²SCAN+U", "program": "dft", "energy_above_hull_meV_per_atom": 5, "band_gap_eV": 1.36, "magnetic_order": "antiferromagnetic"}, "run_times": {"this_property": ["HSE06 single point with band energies (24 atoms, 30 k-points, bands at 5 k-points, spin-polarised): 89 s on 16 vCPUs (AMD EPYC)."]}}